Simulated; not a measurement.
{"material": "amorphous Hf₀.₇Ga₀.₃O₁.₈₅ on GaN", "family": "amorphous insulators on GaN and silicon carbide", "design": {"channel": "GaN", "host": "Hf", "guest": "Ga", "share": 0.3, "nitrogen": 0}, "what": "one periodic stack of amorphous Hf₀.₇Ga₀.₃O₁.₈₅ and GaN(0001), with two interfaces", "formula": "Ga132Hf28H18N120O83", "method": "Quenched from the melt with the learned potential PET-MAD, and partly relaxed in r²SCAN with the channel's inner planes held. The barriers use this stack's line-up, HSE06 edges for the channel, and dielectric-dependent PBE0 edges for the vibrating glass. The channel is two mirrored halves, whose backs are capped with hydrogen and face each other across a gap.", "check_against_measurements": {"summary": "Barriers for holes were compared with 18 photoemission values from three groups, mostly of simple oxides on GaN. A change of insulator within one group's values was 0.63 eV off, against 1.03 eV for predicting no change, but among the metal oxides alone it was hardly better than predicting no change. Barriers for electrons failed the same check (1.6 eV off, no better than no change), and oxynitrides, the interface's own dipole and the other properties are unchecked.", "properties": {"barrier for holes": {"bar": "missed, with an error in a change of 0.63 eV, where 0.5 was allowed and predicting no change gives 1.03", "least_change_taken_as_resolved": "0.65 eV"}}, "failed": {"barrier for electrons": "an error in a change of 1.63 eV, against a bar of 0.50 and 1.60 for predicting no change"}}, "known_limit": "Against 12 measured cases on GaN and SiC, ten of this method's conduction edges were within about 0.8 eV, as often high as low. MgO's was about 3 eV too low, and that of an oxide of Al and Ti 1.5 eV too high. So a change in the barrier for electrons between insulators was no better than predicting none.", "caveats": ["By our own rule, a cell is partly crystallised if its cations' strongest Bragg peak is over half a perfect crystal's. Glassy ones have 0.15 to 0.4 of it, and some lie between.", "The hybrid's gaps of these glasses can miss those of real films by about 2 eV either way. Silica's is 9.9 eV against a measured 8.9 (Afanas'ev and Stesmans, 2000), and MgO's barriers on GaN are 2.3 eV for holes and 0.1 for electrons, against a measured 1.2 and 2.8 (Supardan and colleagues, 2019)."], "against_photoemission": "This very pair wasn't compared. In the check's HfO₂ on GaN, the barrier for holes is 0.31 eV above the median of 2 series of measurements (whose values span 1.3 eV). This design may miss by another amount.", "quench_ps": 14.1, "partly_crystallised": false, "strongest_bragg_peak_of_the_cations": 0.199, "barriers_ev": {"electrons": 1.554, "holes": 1.26}, "r2scan_gap_at_one_k_point_ev": 2.293, "largest_force_left_ev_angstrom": 0.033, "structure_from_learned_potential": {"lattice_angstrom": [[9.567, 5.524, 0.0], [-9.567, 5.524, 0.0], [0.0, 0.0, 44.987]], "sites_fractional": [["Ga", 0.9951, 0.497, 0.6232], ["Ga", 0.1681, 0.8376, 0.6259], ["Ga", 0.9969, 0.9959, 0.6228], ["Ga", 0.1604, 0.3303, 0.6238], ["Ga", 0.3235, 0.66, 0.6239], ["Ga", 0.3289, 0.1664, 0.6212], ["Ga", 0.4934, 0.4996, 0.622], ["Ga", 0.6582, 0.8309, 0.6237], ["Ga", 0.499, 0.0031, 0.6238], ["Ga", 0.6614, 0.332, 0.6215], ["Ga", 0.8308, 0.6703, 0.6241], ["Ga", 0.8293, 0.1638, 0.6238], ["N", 0.1611, 0.6673, 0.6106], ["N", 0.3321, 0.0005, 0.6091], ["N", 0.1609, 0.165, 0.6088], ["N", 0.3261, 0.4965, 0.6087], ["N", 0.4906, 0.8298, 0.6098], ["N", 0.4957, 0.3338, 0.6083], ["N", 0.6631, 0.6667, 0.6097], ["N", 0.8283, 0.9951, 0.6096], ["N", 0.6669, 0.1687, 0.6086], ["N", 0.8302, 0.5021, 0.6098], ["N", 0.0, 0.8312, 0.6097], ["N", 0.9943, 0.3313, 0.609], ["Ga", 0.1662, 0.6674, 0.5666], ["Ga", 0.3332, 0.9995, 0.566], ["Ga", 0.1657, 0.1668, 0.5657], ["Ga", 0.3319, 0.4994, 0.5657], ["Ga", 0.4986, 0.8328, 0.5663], ["Ga", 0.4994, 0.3334, 0.5652], ["Ga", 0.6668, 0.6671, 0.566], ["Ga", 0.8327, 0.9993, 0.5661], ["Ga", 0.6671, 0.1667, 0.5657], ["Ga", 0.8335, 0.5007, 0.5661], ["Ga", 0.0006, 0.8329, 0.5662], ["Ga", 0.9992, 0.3329, 0.5659], ["N", 0.0, 0.5, 0.5517], ["N", 0.1667, 0.8333, 0.5517], ["N", 0.0, 0.0, 0.5517], ["N", 0.1667, 0.3333, 0.5517], ["N", 0.3333, 0.6667, 0.5517], ["N", 0.3333, 0.1667, 0.5517], ["N", 0.5, 0.5, 0.5517], ["N", 0.6667, 0.8333, 0.5517], ["N", 0.5, 0.0, 0.5517], ["N", 0.6667, 0.3333, 0.5517], ["N", 0.8333, 0.6667, 0.5517], ["N", 0.8333, 0.1667, 0.5517], ["Ga", 0.0, 0.5, 0.5082], ["Ga", 0.1667, 0.8333, 0.5082], ["Ga", 0.0, 0.0, 0.5082], ["Ga", 0.1667, 0.3333, 0.5082], ["Ga", 0.3333, 0.6667, 0.5082], ["Ga", 0.3333, 0.1667, 0.5082], ["Ga", 0.5, 0.5, 0.5082], ["Ga", 0.6667, 0.8333, 0.5082], ["Ga", 0.5, 0.0, 0.5082], ["Ga", 0.6667, 0.3333, 0.5082], ["Ga", 0.8333, 0.6667, 0.5082], ["Ga", 0.8333, 0.1667, 0.5082], ["N", 0.1667, 0.6667, 0.494], ["N", 0.3333, 1.0, 0.494], ["N", 0.1667, 0.1667, 0.494], ["N", 0.3333, 0.5, 0.494], ["N", 0.5, 0.8333, 0.494], ["N", 0.5, 0.3333, 0.494], ["N", 0.6667, 0.6667, 0.494], ["N", 0.8333, 1.0, 0.494], ["N", 0.6667, 0.1667, 0.494], ["N", 0.8333, 0.5, 0.494], ["N", 0.0, 0.8333, 0.494], ["N", 1.0, 0.3333, 0.494], ["Ga", 0.1667, 0.6667, 0.4505], ["Ga", 0.3333, 1.0, 0.4505], ["Ga", 0.1667, 0.1667, 0.4505], ["Ga", 0.3333, 0.5, 0.4505], ["Ga", 0.5, 0.8333, 0.4505], ["Ga", 0.5, 0.3333, 0.4505], ["Ga", 0.6667, 0.6667, 0.4505], ["Ga", 0.8333, 1.0, 0.4505], ["Ga", 0.6667, 0.1667, 0.4505], ["Ga", 0.8333, 0.5, 0.4505], ["Ga", 0.0, 0.8333, 0.4505], ["Ga", 1.0, 0.3333, 0.4505], ["N", 0.0, 0.5, 0.4363], ["N", 0.1667, 0.8333, 0.4363], ["N", 0.0, 0.0, 0.4363], ["N", 0.1667, 0.3333, 0.4363], ["N", 0.3333, 0.6667, 0.4363], ["N", 0.3333, 0.1667, 0.4363], ["N", 0.5, 0.5, 0.4363], ["N", 0.6667, 0.8333, 0.4363], ["N", 0.5, 0.0, 0.4363], ["N", 0.6667, 0.3333, 0.4363], ["N", 0.8333, 0.6667, 0.4363], ["N", 0.8333, 0.1667, 0.4363], ["Ga", 0.0, 0.5, 0.3928], ["Ga", 0.1667, 0.8333, 0.3928], ["Ga", 0.0, 0.0, 0.3928], ["Ga", 0.1667, 0.3333, 0.3928], ["Ga", 0.3333, 0.6667, 0.3928], ["Ga", 0.3333, 0.1667, 0.3928], ["Ga", 0.5, 0.5, 0.3928], ["Ga", 0.6667, 0.8333, 0.3928], ["Ga", 0.5, 0.0, 0.3928], ["Ga", 0.6667, 0.3333, 0.3928], ["Ga", 0.8333, 0.6667, 0.3928], ["Ga", 0.8333, 0.1667, 0.3928], ["N", 0.1667, 0.6667, 0.3785], ["N", 0.3333, 1.0, 0.3785], ["N", 0.1667, 0.1667, 0.3785], ["N", 0.3333, 0.5, 0.3785], ["N", 0.5, 0.8333, 0.3785], ["N", 0.5, 0.3333, 0.3785], ["N", 0.6667, 0.6667, 0.3785], ["N", 0.8333, 1.0, 0.3785], ["N", 0.6667, 0.1667, 0.3785], ["N", 0.8333, 0.5, 0.3785], ["N", 0.0, 0.8333, 0.3785], ["N", 1.0, 0.3333, 0.3785], ["H", 0.3333, 1.0, 0.3559], ["H", 0.1667, 0.1667, 0.3559], ["H", 0.3333, 0.5, 0.3559], ["H", 0.5, 0.8333, 0.3559], ["H", 0.6667, 0.6667, 0.3559], ["H", 0.6667, 0.1667, 0.3559], ["H", 0.8333, 0.5, 0.3559], ["H", 0.0, 0.8333, 0.3559], ["H", 1.0, 0.3333, 0.3559], ["Ga", 0.9974, 0.4965, 0.0008], ["Ga", 0.1643, 0.8308, 0.9988], ["Ga", 0.0004, 0.9983, 0.9989], ["Ga", 0.1656, 0.3309, 0.9992], ["Ga", 0.3322, 0.6641, 0.0023], ["Ga", 0.3286, 0.1635, 0.9989], ["Ga", 0.4971, 0.4973, 0.0006], ["Ga", 0.6644, 0.8323, 0.0009], ["Ga", 0.4979, 0.9977, 0.0016], ["Ga", 0.6621, 0.3286, 0.0001], ["Ga", 0.8326, 0.6611, 0.0004], ["Ga", 0.8316, 0.164, 0.0006], ["N", 0.1633, 0.6644, 0.0143], ["N", 0.3299, 0.9982, 0.014], ["N", 0.1648, 0.1649, 0.0136], ["N", 0.3303, 0.4963, 0.0149], ["N", 0.4985, 0.8318, 0.0151], ["N", 0.496, 0.3287, 0.0139], ["N", 0.6675, 0.6659, 0.0143], ["N", 0.8336, 0.9967, 0.0144], ["N", 0.6647, 0.1646, 0.0147], ["N", 0.8298, 0.4942, 0.0142], ["N", 0.9969, 0.8304, 0.0138], ["N", 0.0, 0.3316, 0.0142], ["Ga", 0.1659, 0.6668, 0.0577], ["Ga", 0.3324, 0.9999, 0.0574], ["Ga", 0.1666, 0.1665, 0.0572], ["Ga", 0.3329, 0.4991, 0.0579], ["Ga", 0.5003, 0.8334, 0.0583], ["Ga", 0.4993, 0.3324, 0.0574], ["Ga", 0.6672, 0.6668, 0.0576], ["Ga", 0.8339, 0.9994, 0.0576], ["Ga", 0.6668, 0.1667, 0.0578], ["Ga", 0.8329, 0.4993, 0.0578], ["Ga", 0.9996, 0.8333, 0.0572], ["Ga", 0.0005, 0.3332, 0.0575], ["N", 0.0, 0.5, 0.072], ["N", 0.1667, 0.8333, 0.072], ["N", 0.0, 0.0, 0.072], ["N", 0.1667, 0.3333, 0.072], ["N", 0.3333, 0.6667, 0.072], ["N", 0.3333, 0.1667, 0.072], ["N", 0.5, 0.5, 0.072], ["N", 0.6667, 0.8333, 0.072], ["N", 0.5, 0.0, 0.072], ["N", 0.6667, 0.3333, 0.072], ["N", 0.8333, 0.6667, 0.072], ["N", 0.8333, 0.1667, 0.072], ["Ga", 0.0, 0.5, 0.1155], ["Ga", 0.1667, 0.8333, 0.1155], ["Ga", 0.0, 0.0, 0.1155], ["Ga", 0.1667, 0.3333, 0.1155], ["Ga", 0.3333, 0.6667, 0.1155], ["Ga", 0.3333, 0.1667, 0.1155], ["Ga", 0.5, 0.5, 0.1155], ["Ga", 0.6667, 0.8333, 0.1155], ["Ga", 0.5, 0.0, 0.1155], ["Ga", 0.6667, 0.3333, 0.1155], ["Ga", 0.8333, 0.6667, 0.1155], ["Ga", 0.8333, 0.1667, 0.1155], ["N", 0.1667, 0.6667, 0.1297], ["N", 0.3333, 1.0, 0.1297], ["N", 0.1667, 0.1667, 0.1297], ["N", 0.3333, 0.5, 0.1297], ["N", 0.5, 0.8333, 0.1297], ["N", 0.5, 0.3333, 0.1297], ["N", 0.6667, 0.6667, 0.1297], ["N", 0.8333, 1.0, 0.1297], ["N", 0.6667, 0.1667, 0.1297], ["N", 0.8333, 0.5, 0.1297], ["N", 0.0, 0.8333, 0.1297], ["N", 1.0, 0.3333, 0.1297], ["Ga", 0.1667, 0.6667, 0.1732], ["Ga", 0.3333, 1.0, 0.1732], ["Ga", 0.1667, 0.1667, 0.1732], ["Ga", 0.3333, 0.5, 0.1732], ["Ga", 0.5, 0.8333, 0.1732], ["Ga", 0.5, 0.3333, 0.1732], ["Ga", 0.6667, 0.6667, 0.1732], ["Ga", 0.8333, 1.0, 0.1732], ["Ga", 0.6667, 0.1667, 0.1732], ["Ga", 0.8333, 0.5, 0.1732], ["Ga", 0.0, 0.8333, 0.1732], ["Ga", 1.0, 0.3333, 0.1732], ["N", 0.0, 0.5, 0.1874], ["N", 0.1667, 0.8333, 0.1874], ["N", 0.0, 0.0, 0.1874], ["N", 0.1667, 0.3333, 0.1874], ["N", 0.3333, 0.6667, 0.1874], ["N", 0.3333, 0.1667, 0.1874], ["N", 0.5, 0.5, 0.1874], ["N", 0.6667, 0.8333, 0.1874], ["N", 0.5, 0.0, 0.1874], ["N", 0.6667, 0.3333, 0.1874], ["N", 0.8333, 0.6667, 0.1874], ["N", 0.8333, 0.1667, 0.1874], ["Ga", 0.0, 0.5, 0.2309], ["Ga", 0.1667, 0.8333, 0.2309], ["Ga", 0.0, 0.0, 0.2309], ["Ga", 0.1667, 0.3333, 0.2309], ["Ga", 0.3333, 0.6667, 0.2309], ["Ga", 0.3333, 0.1667, 0.2309], ["Ga", 0.5, 0.5, 0.2309], ["Ga", 0.6667, 0.8333, 0.2309], ["Ga", 0.5, 0.0, 0.2309], ["Ga", 0.6667, 0.3333, 0.2309], ["Ga", 0.8333, 0.6667, 0.2309], ["Ga", 0.8333, 0.1667, 0.2309], ["N", 0.1667, 0.6667, 0.2452], ["N", 0.3333, 1.0, 0.2452], ["N", 0.1667, 0.1667, 0.2452], ["N", 0.3333, 0.5, 0.2452], ["N", 0.5, 0.8333, 0.2452], ["N", 0.5, 0.3333, 0.2452], ["N", 0.6667, 0.6667, 0.2452], ["N", 0.8333, 1.0, 0.2452], ["N", 0.6667, 0.1667, 0.2452], ["N", 0.8333, 0.5, 0.2452], ["N", 0.0, 0.8333, 0.2452], ["N", 1.0, 0.3333, 0.2452], ["H", 0.3333, 1.0, 0.2678], ["H", 0.1667, 0.1667, 0.2678], ["H", 0.3333, 0.5, 0.2678], ["H", 0.5, 0.8333, 0.2678], ["H", 0.6667, 0.6667, 0.2678], ["H", 0.6667, 0.1667, 0.2678], ["H", 0.8333, 0.5, 0.2678], ["H", 0.0, 0.8333, 0.2678], ["H", 1.0, 0.3333, 0.2678], ["O", 0.4463, 0.823, 0.7028], ["O", 0.7974, 0.9344, 0.8161], ["O", 0.0072, 0.2824, 0.824], ["Hf", 0.1234, 0.4623, 0.6935], ["O", 0.8445, 0.1671, 0.8641], ["O", 0.148, 0.0049, 0.9028], ["Hf", 0.6502, 0.9925, 0.6899], ["Hf", 0.4871, 0.1555, 0.9349], ["O", 0.013, 0.0161, 0.7743], ["Hf", 0.4681, 0.6503, 0.69], ["Hf", 0.8487, 0.7953, 0.7054], ["O", 0.8299, 0.6372, 0.9582], ["Ga", 0.2306, 0.8363, 0.7862], ["Ga", 0.305, 0.6666, 0.825], ["O", 0.3282, 0.6674, 0.9611], ["O", 0.7555, 0.4763, 0.7726], ["O", 0.1591, 0.7781, 0.8647], ["Hf", 0.8441, 0.0175, 0.9338], ["Hf", 0.6389, 0.5129, 0.743], ["Hf", 0.5015, 0.126, 0.8121], ["O", 0.8251, 0.9626, 0.7076], ["O", 0.1856, 0.5206, 0.8562], ["O", 0.2425, 0.4139, 0.9052], ["Ga", 0.6815, 0.1154, 0.8842], ["O", 0.8194, 0.7146, 0.7487], ["Hf", 0.3627, 0.9003, 0.865], ["O", 0.583, 0.061, 0.8482], ["O", 0.1602, 0.3735, 0.7706], ["O", 0.5407, 0.0354, 0.6628], ["O", 0.4154, 0.2541, 0.9049], ["O", 0.8709, 0.1682, 0.7732], ["Hf", 0.0543, 0.2969, 0.8706], ["O", 0.4334, 0.7598, 0.8576], ["Ga", 0.5229, 0.921, 0.7558], ["O", 0.7415, 0.2716, 0.8073], ["O", 0.2121, 0.6162, 0.7877], ["O", 0.3559, 0.0731, 0.8506], ["O", 0.7971, 0.4906, 0.7175], ["O", 0.0105, 0.9908, 0.664], ["O", 0.1142, 0.1296, 0.7099], ["O", 0.9464, 0.4354, 0.7628], ["O", 0.0118, 0.0048, 0.957], ["O", 0.6789, 0.5122, 0.9114], ["O", 0.8325, 0.146, 0.961], ["O", 0.4881, 0.4839, 0.7719], ["Hf", 0.4721, 0.833, 0.9321], ["Hf", 0.7929, 0.4809, 0.8182], ["Ga", 0.1847, 0.0564, 0.8614], ["O", 0.4958, 0.3387, 0.7185], ["O", 0.3095, 0.5205, 0.7187], ["O", 0.5144, 0.5167, 0.961], ["Hf", 0.0224, 0.839, 0.9293], ["O", 0.8352, 0.6701, 0.6662], ["Ga", 0.3867, 0.1735, 0.743], ["O", 0.6237, 0.8135, 0.6646], ["O", 0.1788, 0.3435, 0.9575], ["O", 0.0016, 0.4289, 0.9014], ["O", 0.4872, 0.486, 0.8626], ["O", 0.2556, 0.2087, 0.7586], ["O", 0.311, 0.0349, 0.714], ["O", 0.4878, 0.9936, 0.9602], ["Hf", 0.7983, 0.1113, 0.8178], ["Hf", 0.585, 0.3783, 0.8786], ["O", 0.3421, 0.8509, 0.8178], ["O", 0.3089, 0.0336, 0.7895], ["Hf", 0.0246, 0.5786, 0.87], ["O", 0.6621, 0.2581, 0.903], ["O", 0.5407, 0.2201, 0.7676], ["O", 0.3297, 0.8601, 0.7511], ["O", 0.9739, 0.4824, 0.6652], ["Ga", 0.8242, 0.5016, 0.6777], ["O", 0.202, 0.8773, 0.6664], ["Hf", 0.7493, 0.2527, 0.7617], ["O", 0.4725, 0.4912, 0.6633], ["Hf", 0.8307, 0.4702, 0.9311], ["O", 0.8019, 0.4747, 0.8644], ["O", 0.0741, 0.9691, 0.8283], ["O", 0.1188, 0.6229, 0.718], ["Hf", 0.3505, 0.5621, 0.7649], ["O", 0.1819, 0.2158, 0.8717], ["O", 0.529, 0.6907, 0.9108], ["Ga", 0.4849, 0.3396, 0.6783], ["O", 0.6324, 0.6424, 0.7102], ["O", 0.837, 0.8314, 0.9184], ["O", 0.9697, 0.65, 0.909], ["O", 0.5734, 0.3387, 0.8306], ["O", 0.6014, 0.0345, 0.7892], ["Hf", 0.9601, 0.6245, 0.7465], ["O", 0.6587, 0.3172, 0.958], ["Hf", 0.2591, 0.8289, 0.7072], ["Hf", 0.1691, 0.5063, 0.9361], ["O", 0.004, 0.1673, 0.9106], ["O", 0.0412, 0.7574, 0.782], ["O", 0.2909, 0.6112, 0.6644], ["O", 0.6529, 0.8325, 0.9589], ["O", 0.6436, 0.0771, 0.7304], ["O", 0.1459, 0.8313, 0.9589], ["O", 0.4309, 0.9774, 0.9066], ["Hf", 0.3844, 0.5857, 0.8804], ["O", 0.2921, 0.2592, 0.8178], ["O", 0.9976, 0.282, 0.715], ["O", 0.0325, 0.7981, 0.7154], ["O", 0.6536, 0.3614, 0.6625], ["O", 0.7748, 0.6515, 0.8174], ["O", 0.3317, 0.1856, 0.6623], ["Hf", 0.9041, 0.8464, 0.8023], ["O", 0.3295, 0.166, 0.9567], ["O", 0.9902, 0.5286, 0.8246], ["O", 0.9926, 0.4873, 0.9584], ["O", 0.2908, 0.6791, 0.9083], ["O", 0.6666, 0.9818, 0.9106], ["O", 0.8252, 0.1291, 0.6644], ["Ga", 0.1861, 0.0404, 0.6853], ["Hf", 0.2071, 0.2122, 0.9219], ["Hf", 0.6602, 0.6573, 0.9364], ["O", 0.3925, 0.5708, 0.8127], ["Ga", 0.1891, 0.1035, 0.7949], ["O", 0.5069, 0.7507, 0.7578], ["Hf", 0.4563, 0.4333, 0.8171], ["Ga", 0.9815, 0.1373, 0.6845], ["O", 0.1202, 0.3145, 0.6638], ["Hf", 0.06, 0.1903, 0.7491], ["Ga", 0.0524, 0.4274, 0.7952]]}, "structure_after_r2scan": {"lattice_angstrom": [[9.567, 5.524, 0.0], [-9.567, 5.524, 0.0], [0.0, 0.0, 44.987]], "sites_fractional": [["Ga", 0.9984, 0.4992, 0.6235], ["Ga", 0.1715, 0.8399, 0.6262], ["Ga", 0.0, 0.9981, 0.6232], ["Ga", 0.1638, 0.3327, 0.6239], ["Ga", 0.3274, 0.6628, 0.6242], ["Ga", 0.332, 0.1687, 0.6217], ["Ga", 0.4968, 0.5016, 0.6224], ["Ga", 0.6617, 0.8333, 0.6237], ["Ga", 0.5019, 0.0052, 0.6241], ["Ga", 0.6649, 0.3346, 0.622], ["Ga", 0.8344, 0.6733, 0.6243], ["Ga", 0.833, 0.1664, 0.6237], ["N", 0.1644, 0.6694, 0.6108], ["N", 0.3351, 0.0031, 0.6093], ["N", 0.1641, 0.1672, 0.609], ["N", 0.3295, 0.4988, 0.6089], ["N", 0.494, 0.8322, 0.6099], ["N", 0.4991, 0.3359, 0.6086], ["N", 0.6661, 0.6685, 0.6098], ["N", 0.8315, 0.9975, 0.6097], ["N", 0.6699, 0.1711, 0.6089], ["N", 0.8335, 0.5044, 0.61], ["N", 0.0033, 0.8338, 0.6098], ["N", 0.9976, 0.3338, 0.6091], ["Ga", 0.1666, 0.6677, 0.5667], ["Ga", 0.3336, 0.9998, 0.5661], ["Ga", 0.1661, 0.167, 0.5658], ["Ga", 0.3323, 0.4997, 0.5658], ["Ga", 0.4989, 0.8331, 0.5664], ["Ga", 0.4998, 0.3337, 0.5654], ["Ga", 0.6671, 0.6673, 0.5662], ["Ga", 0.8331, 0.9996, 0.5662], ["Ga", 0.6673, 0.167, 0.5658], ["Ga", 0.8338, 0.501, 0.5662], ["Ga", 0.001, 0.8333, 0.5664], ["Ga", 0.9995, 0.3332, 0.566], ["N", 0.0, 0.5, 0.5517], ["N", 0.1667, 0.8333, 0.5517], ["N", 0.0, 0.0, 0.5517], ["N", 0.1667, 0.3333, 0.5517], ["N", 0.3333, 0.6667, 0.5517], ["N", 0.3333, 0.1667, 0.5517], ["N", 0.5, 0.5, 0.5517], ["N", 0.6667, 0.8333, 0.5517], ["N", 0.5, 0.0, 0.5517], ["N", 0.6667, 0.3333, 0.5517], ["N", 0.8333, 0.6667, 0.5517], ["N", 0.8333, 0.1667, 0.5517], ["Ga", 0.0, 0.5, 0.5082], ["Ga", 0.1667, 0.8333, 0.5082], ["Ga", 0.0, 0.0, 0.5082], ["Ga", 0.1667, 0.3333, 0.5082], ["Ga", 0.3333, 0.6667, 0.5082], ["Ga", 0.3333, 0.1667, 0.5082], ["Ga", 0.5, 0.5, 0.5082], ["Ga", 0.6667, 0.8333, 0.5082], ["Ga", 0.5, 0.0, 0.5082], ["Ga", 0.6667, 0.3333, 0.5082], ["Ga", 0.8333, 0.6667, 0.5082], ["Ga", 0.8333, 0.1667, 0.5082], ["N", 0.1667, 0.6667, 0.494], ["N", 0.3333, 1.0, 0.494], ["N", 0.1667, 0.1667, 0.494], ["N", 0.3333, 0.5, 0.494], ["N", 0.5, 0.8333, 0.494], ["N", 0.5, 0.3333, 0.494], ["N", 0.6667, 0.6667, 0.494], ["N", 0.8333, 1.0, 0.494], ["N", 0.6667, 0.1667, 0.494], ["N", 0.8333, 0.5, 0.494], ["N", 0.0, 0.8333, 0.494], ["N", 1.0, 0.3333, 0.494], ["Ga", 0.1667, 0.6667, 0.4505], ["Ga", 0.3333, 1.0, 0.4505], ["Ga", 0.1667, 0.1667, 0.4505], ["Ga", 0.3333, 0.5, 0.4505], ["Ga", 0.5, 0.8333, 0.4505], ["Ga", 0.5, 0.3333, 0.4505], ["Ga", 0.6667, 0.6667, 0.4505], ["Ga", 0.8333, 1.0, 0.4505], ["Ga", 0.6667, 0.1667, 0.4505], ["Ga", 0.8333, 0.5, 0.4505], ["Ga", 0.0, 0.8333, 0.4505], ["Ga", 1.0, 0.3333, 0.4505], ["N", 0.0, 0.5, 0.4363], ["N", 0.1667, 0.8333, 0.4363], ["N", 0.0, 0.0, 0.4363], ["N", 0.1667, 0.3333, 0.4363], ["N", 0.3333, 0.6667, 0.4363], ["N", 0.3333, 0.1667, 0.4363], ["N", 0.5, 0.5, 0.4363], ["N", 0.6667, 0.8333, 0.4363], ["N", 0.5, 0.0, 0.4363], ["N", 0.6667, 0.3333, 0.4363], ["N", 0.8333, 0.6667, 0.4363], ["N", 0.8333, 0.1667, 0.4363], ["Ga", 0.0, 0.5, 0.3928], ["Ga", 0.1667, 0.8333, 0.3928], ["Ga", 0.0, 0.0, 0.3928], ["Ga", 0.1667, 0.3333, 0.3928], ["Ga", 0.3333, 0.6667, 0.3928], ["Ga", 0.3333, 0.1667, 0.3928], ["Ga", 0.5, 0.5, 0.3928], ["Ga", 0.6667, 0.8333, 0.3928], ["Ga", 0.5, 0.0, 0.3928], ["Ga", 0.6667, 0.3333, 0.3928], ["Ga", 0.8333, 0.6667, 0.3928], ["Ga", 0.8333, 0.1667, 0.3928], ["N", 0.1667, 0.6667, 0.3785], ["N", 0.3333, 1.0, 0.3785], ["N", 0.1667, 0.1667, 0.3785], ["N", 0.3333, 0.5, 0.3785], ["N", 0.5, 0.8333, 0.3785], ["N", 0.5, 0.3333, 0.3785], ["N", 0.6667, 0.6667, 0.3785], ["N", 0.8333, 1.0, 0.3785], ["N", 0.6667, 0.1667, 0.3785], ["N", 0.8333, 0.5, 0.3785], ["N", 0.0, 0.8333, 0.3785], ["N", 1.0, 0.3333, 0.3785], ["H", 0.3333, 1.0, 0.3559], ["H", 0.1667, 0.1667, 0.3559], ["H", 0.3333, 0.5, 0.3559], ["H", 0.5, 0.8333, 0.3559], ["H", 0.6667, 0.6667, 0.3559], ["H", 0.6667, 0.1667, 0.3559], ["H", 0.8333, 0.5, 0.3559], ["H", 0.0, 0.8333, 0.3559], ["H", 1.0, 0.3333, 0.3559], ["Ga", 0.0007, 0.4983, 0.0005], ["Ga", 0.1676, 0.8328, 0.999], ["Ga", 0.0022, 0.9985, 0.9994], ["Ga", 0.1692, 0.3323, 0.999], ["Ga", 0.3352, 0.6657, 0.0023], ["Ga", 0.3322, 0.165, 0.9986], ["Ga", 0.5011, 0.4995, 0.0003], ["Ga", 0.6675, 0.8335, 0.0006], ["Ga", 0.5012, 0.9993, 0.0016], ["Ga", 0.6664, 0.3309, 0.9997], ["Ga", 0.8363, 0.6639, 0.9998], ["Ga", 0.8348, 0.1652, 0.0003], ["N", 0.1664, 0.6659, 0.0143], ["N", 0.3334, 0.0001, 0.014], ["N", 0.1678, 0.166, 0.0134], ["N", 0.334, 0.4978, 0.0148], ["N", 0.5017, 0.8332, 0.0151], ["N", 0.4997, 0.3305, 0.0137], ["N", 0.6709, 0.6677, 0.0142], ["N", 0.8358, 0.9979, 0.0145], ["N", 0.6683, 0.1666, 0.0145], ["N", 0.8333, 0.4966, 0.0139], ["N", 0.0004, 0.8317, 0.0141], ["N", 0.0032, 0.3332, 0.014], ["Ga", 0.1663, 0.667, 0.0576], ["Ga", 0.3328, 0.0002, 0.0573], ["Ga", 0.1669, 0.1667, 0.0572], ["Ga", 0.3332, 0.4991, 0.0578], ["Ga", 0.5006, 0.8336, 0.0582], ["Ga", 0.4997, 0.3326, 0.0572], ["Ga", 0.6677, 0.6671, 0.0575], ["Ga", 0.8339, 0.9996, 0.0575], ["Ga", 0.6672, 0.167, 0.0577], ["Ga", 0.8332, 0.4996, 0.0575], ["Ga", 0.9999, 0.8332, 0.0573], ["Ga", 0.0008, 0.3334, 0.0574], ["N", 0.0, 0.5, 0.072], ["N", 0.1667, 0.8333, 0.072], ["N", 0.0, 0.0, 0.072], ["N", 0.1667, 0.3333, 0.072], ["N", 0.3333, 0.6667, 0.072], ["N", 0.3333, 0.1667, 0.072], ["N", 0.5, 0.5, 0.072], ["N", 0.6667, 0.8333, 0.072], ["N", 0.5, 0.0, 0.072], ["N", 0.6667, 0.3333, 0.072], ["N", 0.8333, 0.6667, 0.072], ["N", 0.8333, 0.1667, 0.072], ["Ga", 0.0, 0.5, 0.1155], ["Ga", 0.1667, 0.8333, 0.1155], ["Ga", 0.0, 0.0, 0.1155], ["Ga", 0.1667, 0.3333, 0.1155], ["Ga", 0.3333, 0.6667, 0.1155], ["Ga", 0.3333, 0.1667, 0.1155], ["Ga", 0.5, 0.5, 0.1155], ["Ga", 0.6667, 0.8333, 0.1155], ["Ga", 0.5, 0.0, 0.1155], ["Ga", 0.6667, 0.3333, 0.1155], ["Ga", 0.8333, 0.6667, 0.1155], ["Ga", 0.8333, 0.1667, 0.1155], ["N", 0.1667, 0.6667, 0.1297], ["N", 0.3333, 1.0, 0.1297], ["N", 0.1667, 0.1667, 0.1297], ["N", 0.3333, 0.5, 0.1297], ["N", 0.5, 0.8333, 0.1297], ["N", 0.5, 0.3333, 0.1297], ["N", 0.6667, 0.6667, 0.1297], ["N", 0.8333, 1.0, 0.1297], ["N", 0.6667, 0.1667, 0.1297], ["N", 0.8333, 0.5, 0.1297], ["N", 0.0, 0.8333, 0.1297], ["N", 1.0, 0.3333, 0.1297], ["Ga", 0.1667, 0.6667, 0.1732], ["Ga", 0.3333, 1.0, 0.1732], ["Ga", 0.1667, 0.1667, 0.1732], ["Ga", 0.3333, 0.5, 0.1732], ["Ga", 0.5, 0.8333, 0.1732], ["Ga", 0.5, 0.3333, 0.1732], ["Ga", 0.6667, 0.6667, 0.1732], ["Ga", 0.8333, 1.0, 0.1732], ["Ga", 0.6667, 0.1667, 0.1732], ["Ga", 0.8333, 0.5, 0.1732], ["Ga", 0.0, 0.8333, 0.1732], ["Ga", 1.0, 0.3333, 0.1732], ["N", 0.0, 0.5, 0.1874], ["N", 0.1667, 0.8333, 0.1874], ["N", 0.0, 0.0, 0.1874], ["N", 0.1667, 0.3333, 0.1874], ["N", 0.3333, 0.6667, 0.1874], ["N", 0.3333, 0.1667, 0.1874], ["N", 0.5, 0.5, 0.1874], ["N", 0.6667, 0.8333, 0.1874], ["N", 0.5, 0.0, 0.1874], ["N", 0.6667, 0.3333, 0.1874], ["N", 0.8333, 0.6667, 0.1874], ["N", 0.8333, 0.1667, 0.1874], ["Ga", 0.0, 0.5, 0.2309], ["Ga", 0.1667, 0.8333, 0.2309], ["Ga", 0.0, 0.0, 0.2309], ["Ga", 0.1667, 0.3333, 0.2309], ["Ga", 0.3333, 0.6667, 0.2309], ["Ga", 0.3333, 0.1667, 0.2309], ["Ga", 0.5, 0.5, 0.2309], ["Ga", 0.6667, 0.8333, 0.2309], ["Ga", 0.5, 0.0, 0.2309], ["Ga", 0.6667, 0.3333, 0.2309], ["Ga", 0.8333, 0.6667, 0.2309], ["Ga", 0.8333, 0.1667, 0.2309], ["N", 0.1667, 0.6667, 0.2452], ["N", 0.3333, 1.0, 0.2452], ["N", 0.1667, 0.1667, 0.2452], ["N", 0.3333, 0.5, 0.2452], ["N", 0.5, 0.8333, 0.2452], ["N", 0.5, 0.3333, 0.2452], ["N", 0.6667, 0.6667, 0.2452], ["N", 0.8333, 1.0, 0.2452], ["N", 0.6667, 0.1667, 0.2452], ["N", 0.8333, 0.5, 0.2452], ["N", 0.0, 0.8333, 0.2452], ["N", 1.0, 0.3333, 0.2452], ["H", 0.3333, 1.0, 0.2678], ["H", 0.1667, 0.1667, 0.2678], ["H", 0.3333, 0.5, 0.2678], ["H", 0.5, 0.8333, 0.2678], ["H", 0.6667, 0.6667, 0.2678], ["H", 0.6667, 0.1667, 0.2678], ["H", 0.8333, 0.5, 0.2678], ["H", 0.0, 0.8333, 0.2678], ["H", 1.0, 0.3333, 0.2678], ["O", 0.4589, 0.8286, 0.7038], ["O", 0.8048, 0.9377, 0.8143], ["O", 0.0168, 0.29, 0.8239], ["Hf", 0.1325, 0.4698, 0.6938], ["O", 0.8532, 0.1647, 0.8636], ["O", 0.1527, 0.0072, 0.9029], ["Hf", 0.6586, 0.9991, 0.6897], ["Hf", 0.4956, 0.1576, 0.9349], ["O", 0.0216, 0.0227, 0.7733], ["Hf", 0.478, 0.6552, 0.6903], ["Hf", 0.8582, 0.8044, 0.7059], ["O", 0.8403, 0.6484, 0.9578], ["Ga", 0.2423, 0.8451, 0.7858], ["Ga", 0.3234, 0.6813, 0.8245], ["O", 0.3341, 0.6683, 0.9613], ["O", 0.7664, 0.484, 0.7725], ["O", 0.1677, 0.7848, 0.8643], ["Hf", 0.8517, 0.0195, 0.9333], ["Hf", 0.6481, 0.5198, 0.7435], ["Hf", 0.5099, 0.1293, 0.8116], ["O", 0.8321, 0.97, 0.7078], ["O", 0.1925, 0.5254, 0.8566], ["O", 0.2495, 0.4167, 0.9046], ["Ga", 0.6912, 0.1171, 0.8836], ["O", 0.8289, 0.7254, 0.7504], ["Hf", 0.3709, 0.9095, 0.865], ["O", 0.5893, 0.0673, 0.8483], ["O", 0.1694, 0.3826, 0.7706], ["O", 0.5426, 0.0364, 0.6632], ["O", 0.4246, 0.2559, 0.9047], ["O", 0.8818, 0.1748, 0.7728], ["Hf", 0.0624, 0.2996, 0.8703], ["O", 0.4399, 0.7669, 0.858], ["Ga", 0.5342, 0.9269, 0.7554], ["O", 0.7508, 0.276, 0.807], ["O", 0.2257, 0.6263, 0.7882], ["O", 0.3609, 0.0783, 0.8502], ["O", 0.8075, 0.5032, 0.7176], ["O", 0.0158, 0.9951, 0.6642], ["O", 0.1209, 0.1344, 0.7099], ["O", 0.9574, 0.4432, 0.7628], ["O", 0.0088, 0.998, 0.9578], ["O", 0.6872, 0.5123, 0.9113], ["O", 0.8389, 0.1473, 0.9608], ["O", 0.4979, 0.4905, 0.7723], ["Hf", 0.4784, 0.8338, 0.932], ["Hf", 0.8011, 0.4848, 0.8183], ["Ga", 0.186, 0.0547, 0.8609], ["O", 0.505, 0.3457, 0.719], ["O", 0.3189, 0.5273, 0.7189], ["O", 0.5241, 0.5203, 0.9608], ["Hf", 0.0255, 0.8386, 0.9297], ["O", 0.843, 0.6771, 0.6663], ["Ga", 0.3947, 0.1786, 0.7437], ["O", 0.6314, 0.8185, 0.6647], ["O", 0.186, 0.3464, 0.9575], ["O", 0.0049, 0.4308, 0.9014], ["O", 0.4949, 0.4881, 0.863], ["O", 0.2647, 0.2174, 0.7586], ["O", 0.3199, 0.0409, 0.7143], ["O", 0.4955, 0.9962, 0.9604], ["Hf", 0.8096, 0.1162, 0.8169], ["Hf", 0.5926, 0.3804, 0.8783], ["O", 0.3578, 0.8657, 0.8173], ["O", 0.3182, 0.0422, 0.7883], ["Hf", 0.0358, 0.5847, 0.8695], ["O", 0.6719, 0.26, 0.9028], ["O", 0.5514, 0.2272, 0.7676], ["O", 0.3409, 0.8665, 0.7508], ["O", 0.9809, 0.4883, 0.6655], ["Ga", 0.8315, 0.5089, 0.6778], ["O", 0.2084, 0.8814, 0.6666], ["Hf", 0.7602, 0.2593, 0.7615], ["O", 0.4804, 0.4959, 0.6638], ["Hf", 0.84, 0.4671, 0.929], ["O", 0.8109, 0.478, 0.8645], ["O", 0.0795, 0.972, 0.8271], ["O", 0.1287, 0.6317, 0.718], ["Hf", 0.3608, 0.5667, 0.7652], ["O", 0.1875, 0.2168, 0.8712], ["O", 0.5338, 0.6919, 0.9105], ["Ga", 0.491, 0.3427, 0.6789], ["O", 0.6429, 0.6511, 0.711], ["O", 0.8422, 0.8339, 0.9173], ["O", 0.9782, 0.6522, 0.9089], ["O", 0.5816, 0.3422, 0.8304], ["O", 0.6126, 0.0405, 0.7888], ["Hf", 0.9708, 0.6323, 0.7468], ["O", 0.667, 0.3198, 0.9578], ["Hf", 0.2723, 0.8368, 0.7071], ["Hf", 0.1759, 0.5082, 0.936], ["O", 0.0133, 0.1709, 0.9108], ["O", 0.0531, 0.7637, 0.782], ["O", 0.2998, 0.6191, 0.6649], ["O", 0.6586, 0.834, 0.9587], ["O", 0.6534, 0.0843, 0.7301], ["O", 0.1527, 0.8351, 0.959], ["O", 0.4375, 0.9794, 0.9067], ["Hf", 0.3913, 0.5889, 0.8798], ["O", 0.2997, 0.2654, 0.8175], ["O", 0.0063, 0.2901, 0.715], ["O", 0.0407, 0.808, 0.7159], ["O", 0.6603, 0.367, 0.663], ["O", 0.7846, 0.6561, 0.8173], ["O", 0.3374, 0.1895, 0.6628], ["Hf", 0.9082, 0.8474, 0.7999], ["O", 0.3362, 0.1676, 0.9565], ["O", 0.9992, 0.5357, 0.8242], ["O", 0.999, 0.4903, 0.9582], ["O", 0.2962, 0.6797, 0.9083], ["O", 0.6732, 0.9835, 0.9103], ["O", 0.8324, 0.1362, 0.6644], ["Ga", 0.1919, 0.0432, 0.686], ["Hf", 0.2174, 0.2162, 0.9211], ["Hf", 0.6683, 0.6593, 0.9355], ["O", 0.4035, 0.5771, 0.8136], ["Ga", 0.1954, 0.1085, 0.7949], ["O", 0.5159, 0.756, 0.7586], ["Hf", 0.4648, 0.4373, 0.8174], ["Ga", 0.9897, 0.1445, 0.6846], ["O", 0.1282, 0.3211, 0.664], ["Hf", 0.0698, 0.198, 0.7491], ["Ga", 0.064, 0.4376, 0.7954]]}, "definitions": "The barrier for holes is the channel's valence edge less the insulator's, and that for electrons is the insulator's conduction edge less the channel's. By our own rule, the glass's valence edge passes over one filled level for every 20 anions, which in oxides usually puts it 0.2 to 0.7 eV under the highest, and with nitrogen can put it further. Its conduction edge passes over up to as many empty levels that are spread over fewer than ten atoms.", "run_times": ["r²SCAN and HSE06 on the channel's crystal (4 atoms): 11 s on 16 vCPUs (Intel Xeon).", "melt, quench and vibrations of the glass with PET-MAD, 6 runs (114 atoms): 1,248 to 3,515 s each on 4 vCPUs (AMD EPYC, Intel Xeon).", "r²SCAN relaxation of the glass in the DFT code, 6 runs (114 atoms): 141 to 385 s each on 16 vCPUs (AMD EPYC).", "levels of the glass in the DFT code, once with HSE06 and twice with dielectric-dependent PBE0, 6 runs (114 atoms): 635 to 1,113 s each on 16 vCPUs (AMD EPYC, Intel Xeon).", "melt and quench of the insulator on the channel with PET-MAD, 10 runs (291 atoms): 1,010 to 2,972 s each on 16 vCPUs (AMD EPYC, Intel Xeon).", "r²SCAN relaxation of the stack in the DFT code, 10 runs (381 atoms): 409 to 801 s each on 16 vCPUs (AMD EPYC, Intel Xeon)."]}